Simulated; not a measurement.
{"conductor": "Ir (fcc)", "grain_boundary": "asymmetric 52.2° boundary (3 -4 0)/(2 -11 10) (Σ75)", "guest": "C", "series": ["One C atom in each repeat of the asymmetric 52.2° boundary (3 -4 0)/(2 -11 10) (Σ75) of Ir (fcc)"], "method_of_the_energies": "Plane-wave PAW DFT in our DFT code, at 0 K, without vibrations or spin–orbit coupling. The periodic cell has 241 atoms, and two boundaries about 16 Å apart, which an inversion makes alike. r²SCAN relaxed its atoms (to 0.015 eV/Å, on a coarser mesh, and without the program's test for saddles) and its third vector. The energies are single points on a mesh of 18 k-points in the whole zone, in a single layer along the normal, with a Gaussian smearing of 0.15 eV extrapolated to none, and with the search for lower electronic states on. Those in PBEsol and RPBE are on r²SCAN's structures, scaled evenly to each method's own bulk volume. The plane waves fade out smoothly around 570 eV in r²SCAN, 510 eV in PBEsol and 510 eV in RPBE. The segregation energy is the cost of moving the guest to the boundary from the perfect crystal, so a negative one favours the boundary. In the perfect crystal the guest has the lowest of 3 forms that r²SCAN relaxed, in holes that a learned potential proposed or in an atom's place. That cell is fixed, and has 144 sites and 70 k-points. Any of the host's atoms that are gained or lost count at the bulk's energy. The clean boundary has the same cutoffs and k-points.", "method_of_the_resistance": "Landauer transmission at zero bias between two semi-infinite perfect crystals, from plane-wave PAW DFT in our DFT code, in r²SCAN, PBEsol, LAK (the meta-GGA of Lebeda, Aschebrock and Kümmel) and PBEsol+SOC (with spin–orbit coupling), all on one structure. The junction's potential comes from a slab of 355 atoms, with about 15 Å or more of each crystal, k-points that span 38 Å or more, a Gaussian smearing of 0.1 eV and no search for lower electronic states. Each crystal's potential comes from a bulk run of its own. The plane waves fade out smoothly around 570 eV in r²SCAN, 510 eV in PBEsol, 570 eV in LAK and 510 eV in PBEsol+SOC. The conductance per area, G, is averaged over the electrons' energies at 300 K, with the atoms at rest, and is summed over 42 inequivalent k-points in r²SCAN, on a fixed mesh of 10×8. With G₁ and G₂ the perfect crystals' ballistic conductances, the specific resistance is 1/G − (1/G₁ + 1/G₂)/2, a formula that takes the arriving electrons' directions to be randomised. 1 fΩ m² is 10⁻¹⁵ Ω m². The junction is one boundary of the periodic cell, cut midway to the next on each side, and not relaxed again. The program's second, refined self-consistent run was left out.", "structure_found_by": "The clean boundary is the lowest that r²SCAN relaxed after a search on learned potentials. The learned potential PET-MAD relaxed one C atom in each of 183 of the boundary's holes, which gave 160 unlike sites that lie within 4 Å of its plane and beside a disturbed atom. This series takes that potential's three lowest, and others spread evenly over its ranks. This one was number 51 from the lowest, and r²SCAN relaxed it, with no annealing. The guests repeat with the cell.", "tests": "For three lone O and C atoms at such boundaries in Ru and Cu, finer meshes at the boundary changed the segregation energy by at most 0.025 eV (2.5%). A finer sum over k-points, with 15 Å of each crystal in place of 11, changed the added resistance by at most 3% of itself. Thicker grains weren't tested with a guest. Without one, grains about 1.7 times as thick changed the resistance by 7% in MoSi2, by 4% in Cu and by under 2% in seven other conductors. On 15 ordered grain boundaries in 11 conductors, 25 Å of each crystal in the slab changed the resistance by at most 0.5%. As a second code, SIESTA with TBtrans repeated 21 of our smaller general boundaries and faults in PBEsol, on the same structures and by the same formula. Of those, 9 had guests, and all were drawn at random. Our DFT code's whole resistance differed from SIESTA's by a median 0.9%, and by at most 19%.", "lab_check": "We found no usable measurement of what a known amount of an impurity adds to a boundary's resistance. On elemental metals' clean boundaries this method missed its lab check, as in earlier studies, since real polycrystals resisted up to several times as much. These energies haven't been compared with measurements.", "geometry": {"chosen": "At random, from the boundaries with unlike planes on the two sides that fit a small periodic cell, are turned by over 15° and lie over 10° from a symmetric one, leaving out those near Σ3 to Σ11. It stands for a general boundary, but isn't a draw from a real film's.", "lower grain": {"plane": "(3 -4 0)", "along_x": "[4 3 1]"}, "upper grain": {"plane": "(2 -11 10)", "along_x": "[5 0 -1]"}, "disorientation_deg": 52.2, "that_smallest_equivalent_rotation's_axis_from_the_boundary's_normal_deg": 90, "sigma": 75, "largest_strain_of_either_grain_in_the_plane_percent": 0.0, "r²SCAN_lattice_constants_A": [3.845, 3.845, 3.845]}, "guests_per_nm2": 0.9, "segregation_energy_eV": {"r²SCAN": -1.11, "PBEsol": -0.95, "RPBE": -0.92}, "resistance": {"r²SCAN": {"specific_resistance_fOhm_m2": 0.59, "conductance_per_fOhm_m2": 0.9228, "perfect_crystal's_ballistic_conductance_per_fOhm_m2": {"lower grain": 2.04, "upper grain": 2.01}, "percent_of_channels_reflected": {"lower grain": 54.8, "upper grain": 54.1}, "percent_that_must_reflect_for_want_of_a_channel_at_the_same_wavevector_of_this_cell": {"lower grain": 4.0, "upper grain": 3.0}, "change_in_the_resistance_on_every_other_k_point_percent": -0.1}, "PBEsol": {"specific_resistance_fOhm_m2": 0.576, "conductance_per_fOhm_m2": 0.9389, "perfect_crystal's_ballistic_conductance_per_fOhm_m2": {"lower grain": 2.06, "upper grain": 2.03}, "percent_of_channels_reflected": {"lower grain": 54.4, "upper grain": 53.7}, "percent_that_must_reflect_for_want_of_a_channel_at_the_same_wavevector_of_this_cell": {"lower grain": 4.0, "upper grain": 3.0}, "change_in_the_resistance_on_every_other_k_point_percent": -0.1}, "LAK": {"specific_resistance_fOhm_m2": 0.617, "conductance_per_fOhm_m2": 0.8932, "perfect_crystal's_ballistic_conductance_per_fOhm_m2": {"lower grain": 2.01, "upper grain": 1.97}, "percent_of_channels_reflected": {"lower grain": 55.5, "upper grain": 54.7}, "percent_that_must_reflect_for_want_of_a_channel_at_the_same_wavevector_of_this_cell": {"lower grain": 4.0, "upper grain": 3.0}, "change_in_the_resistance_on_every_other_k_point_percent": -0.1}, "PBEsol+SOC": {"specific_resistance_fOhm_m2": 0.62, "conductance_per_fOhm_m2": 0.8798, "perfect_crystal's_ballistic_conductance_per_fOhm_m2": {"lower grain": 1.95, "upper grain": 1.92}, "percent_of_channels_reflected": {"lower grain": 54.8, "upper grain": 54.2}, "percent_that_must_reflect_for_want_of_a_channel_at_the_same_wavevector_of_this_cell": {"lower grain": 4.0, "upper grain": 3.0}, "change_in_the_resistance_on_every_other_k_point_percent": 0.0}}, "its_range_across_methods_as_percent_of_their_mean": 7.3, "resistivity_that_one_such_boundary_across_a_line_every_10_nm_would_add_uOhm_cm": {"r²SCAN": 5.9, "PBEsol": 5.76, "LAK": 6.17, "PBEsol+SOC": 6.2}, "the_clean_boundary": {"r²SCAN_energy_J_m2": 1.83, "specific_resistance_fOhm_m2": {"r²SCAN": 0.587, "PBEsol": 0.573, "LAK": 0.616, "PBEsol+SOC": 0.612}}, "added_resistance": {"fOhm_m2": {"r²SCAN": 0.003, "PBEsol": 0.003, "LAK": 0.001, "PBEsol+SOC": 0.008}, "as_percent_of_the_clean": {"r²SCAN": 0.5, "PBEsol": 0.6, "LAK": 0.2, "PBEsol+SOC": 1.3}, "agreement": "It's within our margin of 1.5% in every method.", "fOhm_m2_on_every_other_k_point": {"r²SCAN": 0.002, "PBEsol": 0.002, "LAK": 0.0, "PBEsol+SOC": 0.009}}, "the_boundary": {"about": "In r²SCAN, against the perfect crystal with as many atoms. An atom is disturbed if its dozen or so nearest neighbours lie, as a root mean square, over 0.27 Å from their places on either side. Those counts, the distances and the holes are of the host's atoms alone. A guest's neighbours reach to 1.25 times its shortest bond to another element, allowing for the atoms' sizes.", "guests": [{"height_over_the_boundary's_plane_A": 1.4, "neighbours_A": [["Ir", 1.92], ["Ir", 1.95], ["Ir", 1.97], ["Ir", 2.04], ["Ir", 2.26]], "Voronoi_volume_A3": 10.2, "Bader_charge_e": -0.54}], "the_guest_in_the_bulk": {"sort": "an added atom", "neighbours_A": [["Ir", 2.03], ["Ir", 2.03], ["Ir", 2.03], ["Ir", 2.03], ["Ir", 2.03], ["Ir", 2.03]], "Voronoi_volume_A3": 8.4, "Bader_charge_e": -0.67}, "farthest_that_a_host_atom_moved_A": 0.67, "with_the_guests": {"repeat's_area_A2": 110.9, "excess_volume_A3_per_A2": 0.38, "disturbed_atoms_per_nm2": 36.1, "thickness_of_their_layer_A": 7.7, "change_in_pairs_within_3.28_A_per_nm2": {"Ir–Ir": -26.2}, "shortest_distances_A": {"Ir–Ir": {"here": 2.48, "in_the_bulk": 2.72}}, "roomiest_hole's_distance_to_its_atoms_A": {"here": 2.17, "in_the_bulk": 1.92}}, "clean": {"repeat's_area_A2": 110.9, "excess_volume_A3_per_A2": 0.33, "disturbed_atoms_per_nm2": 36.1, "thickness_of_their_layer_A": 7.7, "change_in_pairs_within_3.28_A_per_nm2": {"Ir–Ir": -25.3}, "shortest_distances_A": {"Ir–Ir": {"here": 2.49, "in_the_bulk": 2.72}}, "roomiest_hole's_distance_to_its_atoms_A": {"here": 2.28, "in_the_bulk": 1.92}}}, "structure": {"repeat_in_the_plane_A": [[9.8028, 0.0, 0.0], [2.2622, 11.3109, 0.0]], "lower_crystal": {"fills_the_heights_below_A": 0.0, "vectors_A": [[0.7541, 3.7703, 0.0], [-9.0487, 3.7703, 0.0], [-2.6392, 0.5278, 0.3845]], "atoms_A": [["Ir", 3.582, 11.047, -0.192]]}, "atoms_between_A": [["Ir", 8.485, 0.266, 0.188], ["Ir", 10.0, 7.807, 0.193], ["Ir", 9.236, 4.031, 0.195], ["Ir", 7.348, 8.319, 0.558], ["Ir", 5.841, 0.792, 0.579], ["Ir", 6.605, 4.57, 0.583], ["Ir", 4.71, 8.857, 0.947], ["Ir", 3.201, 1.324, 0.959], ["Ir", 3.95, 5.098, 0.96], ["Ir", 2.072, 9.396, 1.332], ["Ir", 1.311, 5.616, 1.338], ["Ir", 0.557, 1.85, 1.36], ["Ir", 8.493, 6.151, 1.714], ["Ir", 9.233, 9.919, 1.717], ["Ir", 7.732, 2.359, 1.758], ["Ir", 6.587, 10.44, 2.098], ["Ir", 5.092, 2.911, 2.109], ["Ir", 5.854, 6.677, 2.115], ["Ir", 3.181, 7.205, 2.496], ["Ir", 2.443, 3.431, 2.497], ["Ir", 3.948, 10.977, 2.512], ["Ir", 10.38, 7.778, 2.879], ["Ir", 9.607, 3.954, 2.882], ["Ir", 8.854, 0.181, 2.893], ["Ir", 7.001, 4.47, 3.25], ["Ir", 7.748, 8.249, 3.261], ["Ir", 6.22, 0.695, 3.292], ["Ir", 5.052, 8.757, 3.611], ["Ir", 4.347, 5.014, 3.622], ["Ir", 3.555, 1.263, 3.669], ["Ir", 1.688, 5.557, 4.021], ["Ir", 0.937, 1.745, 4.039], ["Ir", 2.468, 9.36, 4.055], ["Ir", 8.901, 6.083, 4.391], ["Ir", 9.619, 9.884, 4.446], ["Ir", 8.063, 2.211, 4.505], ["Ir", 6.939, 10.282, 4.73], ["Ir", 6.277, 6.572, 4.76], ["Ir", 5.459, 2.836, 4.769], ["Ir", 2.819, 3.419, 5.126], ["Ir", 3.59, 7.075, 5.191], ["Ir", 4.381, 10.958, 5.253], ["Ir", 10.83, 7.696, 5.522], ["Ir", 10.013, 3.853, 5.579], ["Ir", 7.415, 4.435, 5.887], ["Ir", 6.148, 0.661, 5.945], ["Ir", 8.21, 8.26, 6.024], ["Ir", 5.497, 8.582, 6.179], ["Ir", 4.776, 4.853, 6.237], ["Ir", 9.653, 1.379, 6.443], ["Ir", 2.358, 9.937, 6.602], ["Ir", 2.088, 5.403, 6.759], ["Ir", 3.679, 1.953, 6.965], ["Ir", 9.331, 5.982, 6.974], ["Ir", 6.262, 10.733, 7.219], ["Ir", 6.677, 6.546, 7.415], ["Ir", 7.419, 2.492, 7.527], ["Ir", 10.087, 11.148, 7.637], ["Ir", 10.296, 8.477, 7.873], ["Ir", 4.031, 6.725, 7.893], ["Ir", 1.331, 3.12, 7.913], ["Ir", 1.688, 0.448, 8.049], ["C", 5.378, 5.397, 8.344], ["Ir", 4.314, 9.206, 8.367], ["Ir", 5.064, 3.506, 8.51], ["Ir", 5.573, 0.92, 8.615], ["Ir", 8.099, 9.575, 8.725], ["Ir", 8.904, 4.26, 9.017], ["Ir", 9.287, 1.576, 9.117], ["Ir", 8.517, 7.004, 9.124], ["Ir", 2.068, 10.168, 9.315], ["Ir", 2.743, 4.868, 9.402], ["Ir", 2.353, 7.546, 9.53], ["Ir", 3.182, 2.092, 9.631], ["Ir", 5.892, 10.736, 9.838], ["Ir", 6.194, 8.048, 9.886], ["Ir", 6.564, 5.395, 10.004], ["Ir", 7.019, 2.661, 10.15], ["Ir", 9.643, 11.271, 10.326], ["Ir", 9.981, 8.613, 10.534], ["Ir", 10.371, 5.907, 10.599], ["Ir", 0.956, 3.239, 10.635], ["Ir", 1.318, 0.528, 10.811], ["Ir", 3.975, 9.143, 10.995], ["Ir", 4.31, 6.47, 11.069], ["Ir", 4.69, 3.778, 11.186], ["Ir", 5.094, 1.093, 11.326], ["Ir", 7.715, 9.702, 11.48], ["Ir", 8.098, 6.999, 11.667], ["Ir", 8.491, 4.316, 11.713], ["Ir", 8.86, 1.63, 11.835], ["Ir", 11.51, 10.261, 12.021], ["Ir", 2.08, 7.571, 12.156], ["Ir", 2.461, 4.879, 12.209], ["Ir", 2.823, 2.196, 12.328], ["Ir", 5.463, 10.811, 12.506], ["Ir", 5.841, 8.116, 12.631], ["Ir", 6.22, 5.424, 12.729], ["Ir", 6.594, 2.749, 12.851], ["Ir", 6.972, 0.049, 12.992], ["Ir", 9.604, 8.678, 13.178], ["Ir", 9.999, 5.981, 13.282], ["Ir", 10.375, 3.293, 13.363], ["Ir", 0.954, 0.614, 13.515], ["Ir", 3.589, 9.235, 13.674], ["Ir", 3.957, 6.533, 13.771], ["Ir", 4.342, 3.846, 13.881], ["Ir", 4.72, 1.162, 14.021], ["Ir", 7.354, 9.782, 14.166], ["Ir", 7.72, 7.093, 14.313], ["Ir", 8.112, 4.402, 14.389], ["Ir", 8.483, 1.713, 14.529], ["Ir", 11.124, 10.336, 14.683], ["Ir", 1.703, 7.65, 14.824], ["Ir", 2.076, 4.953, 14.933], ["Ir", 2.451, 2.267, 15.034], ["Ir", 5.097, 10.889, 15.192], ["Ir", 5.473, 8.195, 15.321], ["Ir", 5.849, 5.503, 15.438], ["Ir", 6.229, 2.822, 15.552], ["Ir", 6.603, 0.127, 15.697]], "upper_crystal": {"fills_the_heights_above_A": 15.761, "vectors_A": [[9.8028, 0.0, 0.0], [2.2622, 11.3109, 0.0], [0.377, -2.6895, 0.1282]], "atoms_A": [["Ir", 6.603, 0.127, 15.697]]}}, "run_times": ["relaxations of the guest in the boundary's holes, on the learned potential PET-MAD (241 atoms): 756 s on 32 vCPUs (Intel Xeon).", "r²SCAN relaxation of the boundary with its guest, in our DFT code (241 atoms): 924 s on 32 vCPUs (Intel Xeon).", "r²SCAN relaxation of the clean boundary, in our DFT code (239 atoms): 13 s on one H200.", "relaxations of the guest in the perfect crystal's holes, on the learned potential PET-MAD (145 atoms): 71 s on 32 vCPUs (AMD EPYC).", "r²SCAN relaxation of the guest in the perfect crystal, in our DFT code, 3 runs (144 to 145 atoms): 13 to 32 s each on one H200.", "r²SCAN single point of the perfect supercell, in our DFT code, 2 runs (144 atoms): 12 to 70 s each on one H200.", "r²SCAN single point of the guest in the perfect crystal, in our DFT code (145 atoms): 108 s on one H200.", "PBEsol relaxation of the bulk, in our DFT code (1 atoms): 6 s on 16 vCPUs (AMD EPYC).", "PBEsol single point of the guest in the perfect crystal, in our DFT code (145 atoms): 63 s on one H200.", "PBEsol single point of the perfect supercell, in our DFT code (144 atoms): 47 s on one H200.", "RPBE relaxation of the bulk, in our DFT code (1 atoms): 9 s on 16 vCPUs (AMD EPYC).", "RPBE single point of the guest in the perfect crystal, in our DFT code (145 atoms): 61 s on one H200.", "RPBE single point of the perfect supercell, in our DFT code (144 atoms): 40 s on one H200.", "r²SCAN single point of the bicrystal with its guests, in our DFT code (241 atoms): 110 s on one H100.", "r²SCAN single points of the grains' perfect crystals, in our DFT code (1 atoms): 13 s on one H200.", "PBEsol single point of the bicrystal with its guests, in our DFT code (241 atoms): 51 s on one H100.", "PBEsol single points of the grains' perfect crystals, in our DFT code (1 atoms): 9 s on one H200.", "RPBE single point of the bicrystal with its guests, in our DFT code (241 atoms): 50 s on one H100.", "RPBE single points of the grains' perfect crystals, in our DFT code (1 atoms): 13 s on one H200.", "r²SCAN single point of the bicrystal, in our DFT code (239 atoms): 85 s on one H200.", "PBEsol single point of the bicrystal, in our DFT code (239 atoms): 45 s on one H200.", "RPBE single point of the bicrystal, in our DFT code (239 atoms): 49 s on one H200.", "r²SCAN transmission in our DFT code (355 atoms): 396 s on one H100.", "PBEsol transmission in our DFT code (355 atoms): 305 s on one H100.", "LAK transmission in our DFT code (355 atoms): 426 s on one H100.", "transmission in our DFT code, with no result as it ran out of memory: 247 s on one H100.", "PBEsol+SOC transmission in our DFT code, in which at least one calculation stopped for want of memory, 2 runs: 6 to 782 s each on 32 vCPUs (AMD EPYC, Intel Xeon).", "PBEsol+SOC transmission in our DFT code, 2 runs (354 to 355 atoms): 4,566 to 4,942 s each on one H100.", "r²SCAN transmission in our DFT code (354 atoms): 348 s on one H200.", "PBEsol transmission in our DFT code (354 atoms): 281 s on one H200.", "LAK transmission in our DFT code (354 atoms): 348 s on one H200.", "transmission in our DFT code, with no result as it ran out of memory: 138 s on one H200.", "r²SCAN relaxation of the boundary with its guests taken out again, in our DFT code (239 atoms): 282 s on 32 vCPUs (AMD EPYC)."]}